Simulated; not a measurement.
{"formula": "Ca2Ag2F7", "space_group": "C2/m", "property": "band gap", "method": {"name": "HSE06, without phonons or spin–orbit coupling", "program": "dft", "known_error": "We have no test on such magnets, and in our tests on 44 magnetic insulators of 3d metals HSE06 missed the measured gap by 0.7 eV on average."}, "notes": ["HSE06's band edges were sought on its k-mesh, at points where the ground state's bands lie at or near their edges, and where its own levels pointed to a narrower gap. So a place that symmetry doesn't fix is usually taken from those bands, and is only rough.", "Coordinates of k are in the reciprocal axes of the conventional cell.", "The remaining notes are on the crystal's structure and ground state.", "Without a U, r²SCAN can turn an insulating oxide or halide with moments into a metal.", "r²SCAN can give a metal moments that are too large, or that the real one lacks, and can choose the wrong order."], "caution": "The crystal's structure or ground state is in some doubt; see the notes after the results.", "values": {"band_gap_eV": 0.25, "gap_type": "direct", "valence_top_at": "near k = (0, 0.11, 0.5)", "conduction_bottom_at": "near k = (0, 0.11, 0.5)", "least_direct_gap_eV": 0.25, "sizes_of_the_largest_moments_within_atomic_spheres_μB": {"Ag": 0.34}}, "structure": {"cell": {"a": 8.106, "b": 7.384, "c": 5.498, "beta": 96.14}, "sites": [["Ag", "4g", 0, 0.2412, 0], ["Ca", "4i", 0.274, 0, 0.5033], ["F", "2c", 0, 0, 0.5], ["F", "4i", 0.4788, 0, 0.254], ["F", "8j", 0.2221, 0.2449, 0.2431]], "relaxed_in": "r²SCAN", "starting_structure": "a calculated one from the Alexandria database"}, "ground_state": {"method": "r²SCAN", "program": "dft", "energy_above_hull_meV_per_atom": 107, "band_gap_eV": 0.0, "magnetic_order": "ferromagnetic", "kind_of_order_is_decided_in_this_method": false}, "notes_on_the_results": {"notes": ["Both edges belong to the minority spin.", "The remaining notes are on the crystal's structure and ground state.", "The magnetic order is undecided, since the lowest states are too close to rank with confidence."]}, "run_times": {"this_property": ["HSE06 single point with band energies, 4 runs (11 atoms, 108 k-points, spin-polarised): from 48 s to 54 s (both of those: bands at 5 k-points) on 16 vCPUs (AMD EPYC), summing to 3.4 min.", "PBEsol+U single point, 2 runs (11 atoms, 18 k-points, spin-polarised): 5 to 6 s each on 4 vCPUs (AMD EPYC).", "PBEsol+U search for the lowest filling of the orbitals (11 atoms, 18 k-points, spin-polarised, light settings): 18 s on 4 vCPUs (AMD EPYC).", "Together these used 56 vCPU-minutes."]}}